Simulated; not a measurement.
{"material": "amorphous Nb₅₈Zr₁₈Te₂₄ oxide", "family": "optical oxide films and glasses", "design": {"base": "Nb", "second": "Te", "second_percent": 24, "third": "Zr", "third_percent": 18, "fourth": null, "fourth_percent": 0}, "nominal_atomic_percent": {"Nb": 17.63, "O": 69.6, "Te": 7.29, "Zr": 5.47}, "method": "One cell of this glass, which learned potentials quenched from the melt and DFT then relaxed. One cell's values scatter about the glass's. Springs kept the hot anions from pairing. So fast a quench leaves more disorder than a real glass has, and the composition may really crystallise or unmix. VASP then calculated the cells in r²SCAN+rVV10 at one k-point, without spin. A cell counts as relaxed if no force is over 0.15 eV/Å. A learned potential proposes how the ions follow a strain or a field, and directions in which it slides are pinned. That can leave one cell's modulus a fifth too high. The moduli are Voigt's averages, an upper bound. Neighbours are counted within 1.32 times the cation's usual distance to its three nearest anions, and their means are over the cations. The mean bond length averages each kind of bond's median. The formation energy is from the elements' crystals and molecules, whose runs had their own cutoff and k-meshes, with no correction. The electrons' responses are plain r²SCAN's. The spectrum is of independent electrons on a finer mesh, with the empty bands raised by HSE06's shift. Tauc's line is fitted where α is 30,000 to 200,000 per cm, and no gap is given where it ends well below the cells' lowest transitions. The index is at 633 nm, from ε∞ in a finite field, with that spectrum's dispersion.", "check_against_measurements": {"summary": "Against measurements on dense films and bulk glasses of oxides and oxynitrides, this method's mean error, and its root-mean-square error in a change, were: density 1% low and 5% (45 cases); Young's modulus 18% low and 21% (29 cases); index 1% high and 3% (34 cases); dielectric constant κ 3% low and 37% (76 cases); Tauc gap 13% low and 23% (31 cases, and 1 with no value). Over amorphous materials of all sorts, they were 1% high and 2% for 50 bond lengths, and 1% high and 13% for 53 coordination numbers. No formation energy or thermal conductivity was compared.", "properties": {"density": {"bar": "met", "least_change_taken_as_resolved": "12%"}, "Young's modulus": {"bar": "missed, with an error in a change of 21% (23% among films), against a bar of 11% and 64% for predicting no change", "least_change_taken_as_resolved": "26%"}, "refractive index": {"bar": "missed, with an error in a change of 4.1% among films, against a bar of 3.5% and 19% for predicting no change", "least_change_taken_as_resolved": "7%"}, "dielectric constant κ": {"bar": "missed, with an error in a change of 37% (45% among films), against a bar of 15% and 90% for predicting no change", "least_change_taken_as_resolved": "57%"}, "Tauc gap": {"bar": "missed, with an error in a change of 23%, against a bar of 9% and 39% for predicting no change", "least_change_taken_as_resolved": "26%"}, "mean bond length": {"bar": "missed, with an error in a change of 2.7% among films, against a bar of 2% and 22% for predicting no change", "least_change_taken_as_resolved": "4%"}, "mean coordination number": {"bar": "missed, with an error in a change of 13% (15% among films), against a bar of 10% and 69% for predicting no change", "least_change_taken_as_resolved": "17%"}}}, "atoms_in_the_cell": {"Nb": 18, "O": 71, "Te": 8, "Zr": 5}, "density_g_per_cm3": 5.129, "youngs_modulus_gpa": 92.091, "mean_coordination": 5.548, "mean_bond_length_angstrom": 2.01, "formation_energy_ev_per_atom": -2.57, "static_dielectric_constant": 30.864, "refractive_index": 2.279, "tauc_gap_ev": 3.561, "bulk_modulus_gpa": 73.724, "shear_modulus_gpa": 35.644, "electronic_dielectric_constant": 4.9, "hse06_gap_between_levels_at_gamma_ev": 3.5, "failures": [], "structure_from_the_learned_potential": {"cubic_cell_side_angstrom": 11.254, "positions_angstrom": {"Nb": [[5.78, 1.284, 6.362], [4.211, 10.34, 8.961], [9.433, 7.522, 1.602], [10.411, 4.486, 1.193], [4.212, 3.519, 3.823], [2.687, 5.74, 6.428], [9.31, 2.412, 5.39], [8.884, 1.102, 0.498], [7.336, 10.244, 9.108], [8.417, 7.52, 6.513], [7.371, 4.89, 3.243], [4.81, 11.087, 3.565], [6.685, 4.175, 10.943], [8.615, 1.859, 8.418], [3.283, 9.075, 0.491], [0.005, 10.669, 1.35], [9.221, 4.742, 8.987], [1.34, 1.294, 3.903]], "O": [[3.978, 6.992, 5.207], [4.446, 10.453, 1.774], [10.543, 1.526, 4.372], [6.846, 4.916, 8.984], [0.981, 9.745, 6.372], [10.852, 5.565, 9.193], [1.397, 1.375, 6.067], [10.704, 0.513, 11.192], [1.717, 2.461, 9.141], [5.425, 10.724, 5.5], [9.364, 2.773, 1.137], [8.321, 3.441, 7.372], [5.655, 0.053, 9.808], [8.822, 3.93, 4.284], [4.726, 1.649, 4.807], [6.965, 0.986, 0.773], [4.971, 7.891, 1.141], [1.844, 4.258, 7.138], [0.23, 9.935, 3.332], [2.328, 5.155, 10.076], [5.319, 2.905, 10.985], [10.087, 8.584, 6.2], [6.413, 6.468, 3.37], [6.746, 10.859, 3.234], [5.598, 5.61, 11.239], [6.145, 3.814, 4.151], [2.302, 10.976, 8.416], [3.287, 10.652, 10.625], [9.144, 5.652, 2.511], [8.961, 6.407, 5.151], [7.444, 9.041, 5.352], [4.029, 5.064, 2.791], [6.527, 7.209, 6.714], [8.574, 8.633, 2.949], [10.35, 8.967, 0.873], [1.681, 10.066, 1.054], [11.031, 7.23, 3.248], [4.784, 9.03, 3.941], [0.037, 8.396, 8.848], [8.685, 0.304, 9.804], [0.695, 1.079, 2.203], [7.29, 0.641, 7.708], [4.468, 8.658, 10.094], [2.134, 7.856, 10.965], [0.036, 4.309, 2.799], [7.145, 9.364, 10.733], [0.48, 3.647, 0.147], [7.067, 4.098, 1.59], [4.402, 5.512, 7.651], [10.739, 3.836, 5.962], [7.825, 7.25, 0.725], [10.293, 3.083, 8.898], [4.845, 1.691, 2.408], [10.723, 6.279, 0.638], [4.526, 0.586, 7.585], [8.813, 6.267, 7.846], [10.021, 1.428, 7.048], [1.221, 5.983, 5.159], [2.59, 8.011, 2.499], [2.757, 0.033, 3.873], [8.716, 4.905, 10.805], [5.952, 9.496, 8.043], [5.602, 2.972, 7.214], [2.343, 2.779, 3.609], [2.136, 6.903, 7.78], [7.881, 2.703, 9.953], [9.255, 0.015, 1.948], [3.768, 4.265, 5.375], [7.64, 1.54, 5.365], [3.687, 9.228, 7.199], [8.576, 9.127, 8.14]], "Te": [[2.543, 10.848, 6.553], [8.311, 10.163, 4.023], [6.082, 4.855, 7.197], [2.22, 3.407, 10.654], [5.077, 1.062, 0.546], [6.153, 7.575, 10.846], [1.174, 8.371, 3.851], [10.674, 9.673, 7.652]], "Zr": [[1.176, 6.818, 9.507], [4.452, 7.099, 3.184], [10.63, 5.345, 4.434], [5.272, 8.679, 5.989], [0.592, 2.748, 7.42]]}}, "structure_relaxed_by_dft": {"cubic_cell_side_angstrom": 11.153, "positions_angstrom": {"Nb": [[5.727, 1.303, 6.458], [4.089, 10.186, 8.942], [9.346, 7.489, 1.565], [10.38, 4.48, 1.121], [4.2, 3.446, 3.755], [2.704, 5.69, 6.342], [9.195, 2.42, 5.338], [8.724, 1.18, 0.535], [7.273, 10.106, 9.114], [8.398, 7.482, 6.507], [7.299, 4.759, 3.039], [4.787, 11.036, 3.669], [6.439, 4.066, 10.635], [8.616, 1.777, 8.342], [3.164, 8.891, 0.517], [11.114, 10.64, 1.326], [9.149, 4.647, 8.895], [1.284, 1.263, 3.866]], "O": [[3.988, 6.952, 5.165], [4.592, 10.413, 1.631], [10.428, 1.501, 4.316], [6.823, 4.941, 8.806], [1.001, 9.674, 6.288], [10.898, 5.317, 8.94], [1.375, 1.321, 6.043], [10.56, 0.603, 11.095], [1.822, 2.467, 9.065], [5.392, 10.635, 5.54], [9.268, 2.828, 1.177], [8.266, 3.358, 7.268], [5.545, 11.131, 9.907], [8.741, 3.891, 4.187], [4.638, 1.615, 4.89], [6.805, 1.108, 0.775], [4.908, 7.81, 1.147], [1.893, 4.17, 6.991], [0.176, 9.928, 3.324], [2.456, 5.106, 9.995], [5.033, 3.036, 10.362], [10.01, 8.607, 6.134], [6.378, 6.347, 3.309], [6.705, 10.832, 3.26], [5.467, 5.619, 11.068], [6.137, 3.66, 4.009], [2.205, 10.829, 8.354], [3.182, 10.554, 10.594], [9.08, 5.603, 2.453], [8.956, 6.393, 5.138], [7.377, 8.962, 5.327], [3.976, 5.004, 2.732], [6.494, 7.109, 6.711], [8.458, 8.597, 2.909], [10.194, 8.957, 0.805], [1.631, 9.965, 1.107], [10.932, 7.241, 3.179], [4.738, 8.997, 3.906], [0.055, 8.258, 8.74], [8.578, 0.333, 9.769], [0.727, 1.144, 2.129], [7.193, 0.587, 7.703], [4.287, 8.494, 10.003], [1.99, 7.728, 10.942], [0.102, 4.305, 2.743], [7.114, 9.303, 10.756], [0.545, 3.665, 0.082], [6.884, 4.002, 1.407], [4.386, 5.532, 7.608], [10.635, 3.8, 5.93], [7.715, 7.126, 0.735], [10.223, 2.912, 8.87], [4.731, 1.62, 2.507], [10.67, 6.303, 0.577], [4.46, 0.569, 7.653], [8.828, 6.255, 7.83], [9.94, 1.337, 6.969], [1.239, 5.973, 5.068], [2.573, 7.96, 2.476], [2.718, 11.127, 3.819], [8.773, 4.925, 10.66], [5.871, 9.361, 8.075], [5.528, 2.981, 7.249], [2.311, 2.75, 3.676], [2.12, 6.822, 7.69], [7.844, 2.759, 9.836], [9.138, 0.079, 1.971], [3.893, 4.263, 5.331], [7.541, 1.531, 5.378], [3.63, 9.125, 7.157], [8.527, 9.039, 8.124]], "Te": [[2.54, 10.786, 6.5], [8.258, 10.096, 4.02], [6.011, 4.869, 7.039], [2.337, 3.371, 10.595], [4.9, 0.863, 0.58], [6.094, 7.448, 10.749], [1.156, 8.371, 3.821], [10.654, 9.612, 7.616]], "Zr": [[1.152, 6.65, 9.41], [4.445, 7.017, 3.136], [10.564, 5.311, 4.371], [5.236, 8.583, 5.981], [0.623, 2.718, 7.396]]}}, "run_times": ["melt and quench on the learned potential PET-MAD-S 1.6 (with VASP's single points, to correct its pressure), 6 runs (102 atoms): 3,679 to 7,915 s each on 4 vCPUs (AMD EPYC, Intel Xeon).", "r²SCAN+rVV10 relaxation in VASP, 6 runs (102 atoms): 294 to 1,904 s each on 16 vCPUs (AMD EPYC, Intel Xeon).", "r²SCAN response to a field in VASP, 4 runs (102 atoms): 1,929 to 4,924 s each on 16 vCPUs (AMD EPYC, Intel Xeon).", "r²SCAN response to a field in VASP (again, by damped steps, as the Born charges had missed their sum rule), 3 runs (102 atoms): 3,509 to 5,080 s each on 16 vCPUs (AMD EPYC, Intel Xeon).", "r²SCAN+rVV10 force constants in VASP, 4 runs (102 atoms): 624 to 707 s each on 16 vCPUs (AMD EPYC).", "r²SCAN+rVV10 elastic constants in VASP, 6 runs (102 atoms): 880 to 1,718 s each on 16 vCPUs (AMD EPYC, Intel Xeon).", "HSE06 levels in VASP, 4 runs (102 atoms): 225 to 382 s each on 16 vCPUs (AMD EPYC, Intel Xeon).", "r²SCAN optical spectrum in VASP, 4 runs (102 atoms): 577 to 1,021 s each on 16 vCPUs (AMD EPYC, Intel Xeon)."]}